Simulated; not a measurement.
{"formula": "Ba3PTe", "space_group": "P2_1/m", "property": "electric field gradients and quadrupole couplings", "method": {"name": "r²SCAN+rVV10", "program": "dft", "known_error": "In our tests on 74 crystals, none a known magnet or with a U, 83 quadrupole couplings lay typically 10% from the measured ones, but small ones can be far off, and in four salts with nearly degenerate d orbitals Fe's Mössbauer splittings were mostly 1.6 to 3 times too large."}, "notes": ["The gradients are for atoms at rest. Vzz is the tensor's principal value of largest size. A coupling is the size of eQVzz/h, for the isotope's tabulated quadrupole moment Q (Stone, IAEA, INDC(NDS)-0833, 2021). A site's number counts its element's sites in the structure's order.", "Spin–orbit coupling is left out, which can move the gradients at and beside Te. In our tests it moved some heavy elements' by next to nothing, and Bi's in Bi₂Se₃ by over half.", "The gradients are those of the magnetic state, whose order, uneven filling of the orbitals or slight distortion can give a site a gradient or an asymmetry that the structure's symmetry forbids. Where it makes a site's atoms differ, the largest is given. An NQR line leaves out the hyperfine field of that order, which would split it.", "The remaining notes are on the crystal's structure and ground state.", "r²SCAN+rVV10 can give a metal moments that are too large, or that the real one lacks, and can choose the wrong order."], "caution": "Some of these results are doubtful; see the notes after them.", "values": {"sites": {"Ba1": {"Vzz_1e21_V_per_m2": 8.48, "asymmetry": 0.14, "Vzz_axis": "along c", "isotope": "137Ba", "quadrupole_coupling_size_MHz": 48.4, "highest_NQR_line_MHz": 24.3}, "Ba2": {"Vzz_1e21_V_per_m2": -17.2, "asymmetry": 0.04, "Vzz_axis": "towards a neighbouring P", "isotope": "137Ba", "quadrupole_coupling_size_MHz": 98.4, "highest_NQR_line_MHz": 49.2}, "Ba3": {"Vzz_1e21_V_per_m2": 13.0, "asymmetry": 0.05, "Vzz_axis": "towards a neighbouring Te", "isotope": "137Ba", "quadrupole_coupling_size_MHz": 74.3, "highest_NQR_line_MHz": 37.2}, "P": {"Vzz_1e21_V_per_m2": -0.25, "asymmetry": 0.36}, "Te": {"Vzz_1e21_V_per_m2": 4.55, "asymmetry": 0.72}}}, "structure": {"cell": {"a": 9.867, "b": 4.621, "c": 9.888, "beta": 104.3}, "sites": [["Ba", "2e", 0.0603, 0.25, 0.3408], ["Ba", "2e", 0.2544, 0.25, 0.9975], ["Ba", "2e", 0.614, 0.25, 0.35], ["P", "2e", 0.1717, 0.25, 0.6757], ["Te", "2e", 0.6761, 0.25, 0.7187]], "relaxed_in": "r²SCAN+rVV10", "starting_structure": "a calculated one from the Alexandria database"}, "ground_state": {"method": "r²SCAN+rVV10", "program": "dft", "energy_above_hull_meV_per_atom": 68, "magnetic_order": "ferromagnetic", "kind_of_order_is_decided_in_this_method": false}, "notes_on_the_results": {"notes": ["At P and Te, a coarser mesh of k-points may change the gradient by up to a quarter, or by 0.04 × 10²¹ V/m² where it is small.", "The remaining notes are on the crystal's structure and ground state.", "The magnetic order is undecided, since a rougher run with opposed spins, which are slight within the atomic spheres, ended near or below parallel spins and wasn't followed up."]}, "run_times": {"this_property": ["r²SCAN+rVV10 single point with electric field gradients, 2 runs (10 atoms, spin-polarised): 1.8 min (432 k-points) and 2.9 min (882 k-points) on 16 vCPUs (AMD EPYC)."]}}